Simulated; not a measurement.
{"material": "amorphous Si₆₇Y₃₃ oxide", "family": "silicate glasses and oxynitrides", "design": {"base": "Si", "second": "Y", "second_percent": 33, "third": null, "third_percent": 0, "fourth": null, "fourth_percent": 0, "nitrogen": 0}, "nominal_atomic_percent": {"O": 64.73, "Si": 23.63, "Y": 11.64}, "method": "One cell of this glass, which learned potentials quenched from the melt and DFT then relaxed. One cell's values scatter about the glass's. Springs kept the hot anions from pairing. So fast a quench leaves more disorder than a real glass has, and the composition may really crystallise or unmix. VASP then calculated the cells in r²SCAN+rVV10 at one k-point, without spin. A cell counts as relaxed if no force is over 0.15 eV/Å. A learned potential proposes how the ions follow a strain or a field, and directions in which it slides are pinned. That can leave one cell's modulus a fifth too high. The moduli are Voigt's averages, an upper bound. Neighbours are counted within 1.32 times the cation's usual distance to its three nearest anions, and their means are over the cations. The mean bond length averages each kind of bond's median. The formation energy is from the elements' crystals and molecules, whose runs had their own cutoff and k-meshes, with no correction. The electrons' responses are plain r²SCAN's. The spectrum is of independent electrons on a finer mesh, with the empty bands raised by HSE06's shift. Tauc's line is fitted where α is 30,000 to 200,000 per cm, and no gap is given where it ends well below the cells' lowest transitions. The index is at 633 nm, from ε∞ in a finite field, with that spectrum's dispersion.", "check_against_measurements": {"summary": "Against measurements on dense films and bulk glasses of oxides and oxynitrides, this method's mean error, and its root-mean-square error in a change, were: density 1% low and 5% (45 cases); Young's modulus 18% low and 21% (29 cases); index 1% high and 3% (34 cases); dielectric constant κ 3% low and 37% (76 cases); Tauc gap 13% low and 23% (31 cases, and 1 with no value). Over amorphous materials of all sorts, they were 1% high and 2% for 50 bond lengths, and 1% high and 13% for 53 coordination numbers. No formation energy or thermal conductivity was compared.", "properties": {"density": {"bar": "met", "least_change_taken_as_resolved": "12%"}, "Young's modulus": {"bar": "missed, with an error in a change of 21% (23% among films), against a bar of 11% and 64% for predicting no change", "least_change_taken_as_resolved": "26%"}, "refractive index": {"bar": "missed, with an error in a change of 4.1% among films, against a bar of 3.5% and 19% for predicting no change", "least_change_taken_as_resolved": "7%"}, "dielectric constant κ": {"bar": "missed, with an error in a change of 37% (45% among films), against a bar of 15% and 90% for predicting no change", "least_change_taken_as_resolved": "45%"}, "Tauc gap": {"bar": "missed, with an error in a change of 23%, against a bar of 9% and 39% for predicting no change", "least_change_taken_as_resolved": "26%"}, "mean bond length": {"bar": "missed, with an error in a change of 2.7% among films, against a bar of 2% and 22% for predicting no change", "least_change_taken_as_resolved": "4%"}, "mean coordination number": {"bar": "missed, with an error in a change of 13% (15% among films), against a bar of 10% and 69% for predicting no change", "least_change_taken_as_resolved": "17%"}}}, "atoms_in_the_cell": {"O": 66, "Si": 24, "Y": 12}, "density_g_per_cm3": 3.27, "youngs_modulus_gpa": 72.892, "mean_coordination": 4.722, "mean_bond_length_angstrom": 1.914, "formation_energy_ev_per_atom": -3.267, "static_dielectric_constant": 7.668, "refractive_index": 1.645, "tauc_gap_ev": 6.639, "bulk_modulus_gpa": 43.347, "shear_modulus_gpa": 29.88, "electronic_dielectric_constant": 2.663, "hse06_gap_between_levels_at_gamma_ev": 6.056, "failures": [], "structure_from_the_learned_potential": {"cubic_cell_side_angstrom": 11.3, "positions_angstrom": {"O": [[8.836, 10.196, 9.116], [8.031, 6.96, 9.003], [4.703, 7.021, 9.157], [4.85, 4.031, 7.015], [4.175, 5.552, 0.005], [10.817, 2.16, 8.253], [9.416, 8.334, 7.325], [4.528, 7.389, 5.682], [2.351, 9.568, 2.724], [0.956, 10.071, 5.021], [6.892, 7.679, 6.759], [4.952, 1.546, 4.988], [10.94, 1.467, 4.672], [5.496, 10.935, 6.796], [8.387, 1.571, 9.362], [10.904, 8.671, 9.672], [1.014, 7.673, 3.644], [2.925, 7.171, 1.75], [1.817, 4.368, 7.406], [1.557, 3.088, 4.523], [8.19, 8.458, 11.231], [5.644, 2.056, 8.882], [6.441, 5.683, 4.955], [6.405, 0.138, 10.387], [8.484, 10.056, 4.545], [0.171, 2.642, 1.797], [0.635, 8.144, 1.038], [3.183, 3.547, 2.347], [9.337, 4.571, 2.067], [6.793, 8.021, 4.171], [10.616, 0.898, 11.233], [11.092, 10.203, 7.514], [1.642, 5.31, 0.177], [8.584, 3.896, 4.822], [5.787, 4.65, 9.362], [8.893, 7.521, 2.279], [6.387, 3.761, 2.636], [9.232, 5.997, 11.066], [2.011, 0.716, 3.661], [10.211, 3.598, 11.012], [1.088, 6.232, 5.85], [6.537, 6.517, 11.078], [1.279, 2.493, 10.642], [3.504, 3.38, 9.293], [5.869, 10.516, 4.168], [8.544, 3.383, 7.487], [8.715, 5.865, 6.65], [11.25, 5.957, 8.362], [2.155, 10.497, 0.069], [1.254, 5.15, 3.364], [7.729, 1.703, 1.423], [2.501, 7.443, 10.394], [7.576, 4.032, 0.249], [10.72, 4.247, 6.276], [3.963, 9.594, 9.671], [3.918, 0.916, 10.645], [8.817, 0.834, 6.946], [2.68, 8.115, 7.837], [2.27, 0.104, 8.825], [5.488, 2.552, 0.3], [10.292, 5.915, 4.219], [9.599, 10.056, 1.255], [3.48, 10.459, 5.136], [1.724, 1.134, 6.362], [7.26, 9.614, 2.171], [3.613, 4.713, 4.657]], "Si": [[9.075, 4.324, 6.301], [10.048, 9.371, 8.447], [2.806, 6.397, 0.346], [8.271, 7.194, 7.426], [7.99, 7.01, 10.597], [5.34, 5.924, 10.199], [8.546, 8.851, 1.505], [4.927, 3.524, 8.537], [1.698, 8.15, 2.256], [5.447, 1.407, 10.407], [1.264, 1.532, 4.868], [2.508, 4.111, 3.651], [11.222, 2.375, 0.238], [0.519, 6.305, 4.283], [9.1, 4.471, 0.487], [7.137, 9.613, 3.806], [2.212, 10.462, 4.057], [6.071, 7.203, 5.406], [9.251, 1.998, 8.069], [0.485, 5.199, 7.066], [3.058, 10.905, 10.153], [4.993, 11.271, 5.307], [3.474, 8.111, 9.221], [6.811, 2.999, 1.287]], "Y": [[3.421, 5.825, 6.566], [8.202, 5.903, 3.501], [3.055, 3.305, 0.236], [0.125, 6.612, 10.362], [1.991, 10.157, 7.014], [8.466, 0.349, 11.267], [1.606, 2.286, 8.354], [10.618, 3.503, 3.576], [0.121, 10.085, 0.062], [5.585, 3.579, 4.704], [10.097, 10.928, 5.574], [7.111, 0.043, 8.178]]}}, "structure_relaxed_by_dft": {"cubic_cell_side_angstrom": 11.241, "positions_angstrom": {"O": [[8.822, 10.101, 9.076], [7.964, 6.986, 8.938], [4.707, 6.95, 9.091], [4.86, 4.015, 6.977], [4.206, 5.503, 0.034], [10.767, 2.141, 8.219], [9.397, 8.286, 7.233], [4.445, 7.422, 5.672], [2.337, 9.506, 2.685], [0.95, 10.017, 4.983], [6.853, 7.72, 6.684], [4.857, 1.592, 4.982], [10.872, 1.453, 4.651], [5.46, 10.891, 6.755], [8.344, 1.532, 9.362], [10.879, 8.562, 9.594], [0.945, 7.651, 3.612], [2.917, 7.1, 1.787], [1.796, 4.339, 7.356], [1.54, 3.087, 4.5], [8.202, 8.464, 11.171], [5.631, 2.025, 8.845], [6.35, 5.708, 4.932], [6.374, 0.102, 10.366], [8.43, 9.993, 4.51], [0.183, 2.624, 1.792], [0.633, 8.059, 0.995], [3.199, 3.556, 2.355], [9.281, 4.536, 2.032], [6.658, 8.044, 4.099], [10.548, 0.884, 11.175], [11.072, 10.15, 7.48], [1.668, 5.239, 0.188], [8.453, 3.846, 4.806], [5.826, 4.609, 9.329], [8.801, 7.452, 2.267], [6.399, 3.841, 2.612], [9.198, 5.983, 10.981], [1.999, 0.721, 3.622], [10.208, 3.606, 10.924], [1.035, 6.207, 5.818], [6.53, 6.526, 11.042], [1.304, 2.436, 10.585], [3.512, 3.386, 9.25], [5.846, 10.578, 4.099], [8.477, 3.35, 7.482], [8.61, 5.823, 6.617], [11.133, 5.885, 8.315], [2.149, 10.406, 0.078], [1.211, 5.138, 3.336], [7.712, 1.716, 1.468], [2.533, 7.381, 10.368], [7.551, 4.0, 0.196], [10.625, 4.2, 6.213], [3.985, 9.528, 9.624], [3.902, 0.907, 10.605], [8.756, 0.809, 6.937], [2.658, 8.038, 7.812], [2.274, 0.076, 8.778], [5.471, 2.536, 0.325], [10.168, 5.878, 4.199], [9.622, 9.994, 1.322], [3.473, 10.406, 5.084], [1.733, 1.121, 6.327], [7.239, 9.618, 2.119], [3.571, 4.735, 4.658]], "Si": [[8.977, 4.284, 6.276], [10.032, 9.29, 8.385], [2.828, 6.331, 0.376], [8.214, 7.183, 7.355], [7.975, 7.022, 10.53], [5.357, 5.88, 10.159], [8.536, 8.811, 1.521], [4.941, 3.505, 8.498], [1.671, 8.089, 2.233], [5.435, 1.387, 10.373], [1.258, 1.531, 4.84], [2.481, 4.123, 3.64], [11.18, 2.352, 0.231], [0.453, 6.282, 4.257], [9.07, 4.455, 0.448], [7.074, 9.613, 3.754], [2.201, 10.407, 4.012], [5.985, 7.237, 5.359], [9.196, 1.971, 8.062], [0.448, 5.15, 7.013], [3.059, 10.827, 10.11], [4.949, 0.015, 5.272], [3.481, 8.045, 9.181], [6.798, 3.014, 1.288]], "Y": [[3.399, 5.814, 6.571], [8.076, 5.832, 3.451], [3.062, 3.249, 0.257], [0.15, 6.518, 10.311], [2.014, 10.079, 6.966], [8.414, 0.311, 0.032], [1.619, 2.263, 8.309], [10.53, 3.473, 3.56], [0.115, 10.014, 0.016], [5.552, 3.594, 4.686], [10.044, 10.855, 5.545], [7.077, 11.222, 8.157]]}}, "run_times": ["melt and quench on the learned potential PET-MAD-S 1.6 (with VASP's single points, to correct its pressure), 6 runs (102 atoms): 3,666 to 7,228 s each on 4 vCPUs (AMD EPYC, Intel Xeon).", "r²SCAN+rVV10 relaxation in VASP, 6 runs (102 atoms): 279 to 2,048 s each on 16 vCPUs (AMD EPYC, Intel Xeon).", "r²SCAN response to a field in VASP, 4 runs (102 atoms): 896 to 1,728 s each on 16 vCPUs (AMD EPYC, Intel Xeon).", "r²SCAN+rVV10 force constants in VASP, 4 runs (102 atoms): 559 to 713 s each on 16 vCPUs (AMD EPYC).", "r²SCAN+rVV10 elastic constants in VASP, 6 runs (102 atoms): 718 to 1,367 s each on 16 vCPUs (AMD EPYC).", "HSE06 levels in VASP, 4 runs (102 atoms): 172 to 296 s each on 16 vCPUs (AMD EPYC, Intel Xeon).", "r²SCAN optical spectrum in VASP, 4 runs (102 atoms): 664 to 1,280 s each on 16 vCPUs (AMD EPYC).", "r²SCAN response to a field in VASP (again, by damped steps, as the Born charges had missed their sum rule), 2 runs (102 atoms): 2,403 to 3,397 s each on 16 vCPUs (AMD EPYC)."]}